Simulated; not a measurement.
{"material": "amorphous Nd₂O₃ on 4H-SiC", "family": "amorphous insulators on GaN and silicon carbide", "design": {"channel": "4H-SiC", "host": "Nd", "guest": null, "share": 0.5, "nitrogen": 0}, "what": "one cell of amorphous Nd₂O₃", "formula": "Nd38O57", "method": "Quenched from the melt with the learned potential PET-MAD, which also gave the vibrations, and relaxed with its cell in r²SCAN (our DFT code). The gap with vibrations is from one snapshot, so its difference from the gap at rest is noisy. A gap is at Γ. It passes over one filled level for every 20 anions, and up to as many empty ones that are spread over fewer than ten atoms. The optical permittivity is from r²SCAN in VASP.", "check_against_measurements": {"summary": "Barriers for holes were compared with 18 photoemission values from three groups, mostly of simple oxides on GaN. A change of insulator within one group's values was 0.63 eV off, against 1.03 eV for predicting no change, but among the metal oxides alone it was hardly better than predicting no change. Barriers for electrons failed the same check (1.6 eV off, no better than no change), and oxynitrides, the interface's own dipole and the other properties are unchecked.", "properties": {"barrier for holes": {"bar": "missed, with an error in a change of 0.63 eV, where 0.5 was allowed and predicting no change gives 1.03", "least_change_taken_as_resolved": "0.65 eV"}}, "failed": {"barrier for electrons": "an error in a change of 1.63 eV, against a bar of 0.50 and 1.60 for predicting no change"}}, "known_limit": "Against 12 measured cases on GaN and SiC, ten of this method's conduction edges were within about 0.8 eV, as often high as low. MgO's was about 3 eV too low, and that of an oxide of Al and Ti 1.5 eV too high. So a change in the barrier for electrons between insulators was no better than predicting none. Where our DFT code holds a lanthanide's 4f shell in the core, it uses pslibrary's PAW files with an added f projector. That projector was set by agreement with VASP, so a repeat in VASP isn't wholly independent.", "caveats": ["The learned potential treated Nd as La. DFT has Nd with its 4f shell in the core, so the edges leave out any 4f levels.", "By our own rule, a cell is partly crystallised if its cations' strongest Bragg peak is over half a perfect crystal's. Glassy ones have 0.15 to 0.4 of it, and some lie between.", "The hybrid's gaps of these glasses can miss those of real films by about 2 eV either way. Silica's is 9.9 eV against a measured 8.9 (Afanas'ev and Stesmans, 2000), and MgO's barriers on GaN are 2.3 eV for holes and 0.1 for electrons, against a measured 1.2 and 2.8 (Supardan and colleagues, 2019)."], "quench_ps": 13.8, "partly_crystallised": true, "density_g_cm3": 6.51, "optical_permittivity_zz": 4.08, "gap_ev": {"r2scan": 3.497, "hse06": 4.454, "dielectric_dependent_pbe0": 5.145, "dielectric_dependent_pbe0_with_vibrations": 4.939}, "cations": {"Nd": {"anions_around": 6.184, "median_bond_angstrom": 2.397}}, "largest_force_left_ev_angstrom": 0.045, "structure_from_learned_potential": {"lattice_angstrom": [[12.031, 0.0, 0.0], [0.0, 12.031, 0.0], [0.0, 0.0, 12.031]], "sites_fractional": [["O", 0.464, 0.2079, 0.0827], ["O", 0.8909, 0.7039, 0.4774], ["Nd", 0.7884, 0.278, 0.7841], ["Nd", 0.7679, 0.6969, 0.9254], ["Nd", 0.7648, 0.0869, 0.4934], ["O", 0.3318, 0.8944, 0.0022], ["Nd", 0.5765, 0.1484, 0.9421], ["O", 0.1982, 0.7289, 0.1204], ["Nd", 0.0419, 0.3805, 0.2963], ["Nd", 0.9977, 0.1007, 0.2919], ["Nd", 0.4952, 0.8466, 0.3534], ["Nd", 0.216, 0.5557, 0.6344], ["O", 0.4628, 0.6643, 0.9281], ["O", 0.2889, 0.7992, 0.3587], ["Nd", 0.0202, 0.7706, 0.7588], ["Nd", 0.6118, 0.5918, 0.2105], ["Nd", 0.0046, 0.8232, 0.0715], ["O", 0.4571, 0.6386, 0.3073], ["O", 0.9257, 0.4021, 0.7166], ["O", 0.6761, 0.5455, 0.0208], ["O", 0.8705, 0.1585, 0.6521], ["Nd", 0.9955, 0.2887, 0.5712], ["Nd", 0.7919, 0.9745, 0.7845], ["O", 0.3006, 0.53, 0.4607], ["O", 0.812, 0.1242, 0.9054], ["Nd", 0.0212, 0.849, 0.4583], ["O", 0.9126, 0.6107, 0.8197], ["O", 0.6699, 0.959, 0.6296], ["Nd", 0.2517, 0.096, 0.4877], ["O", 0.1757, 0.1633, 0.9209], ["O", 0.8866, 0.2221, 0.396], ["Nd", 0.242, 0.9057, 0.2121], ["Nd", 0.4964, 0.4636, 0.9288], ["Nd", 0.4943, 0.5845, 0.4911], ["Nd", 0.3295, 0.3433, 0.405], ["O", 0.878, 0.969, 0.3813], ["Nd", 0.2986, 0.2804, 0.7898], ["O", 0.7056, 0.6818, 0.693], ["O", 0.6275, 0.1657, 0.7351], ["Nd", 0.8404, 0.5461, 0.6181], ["Nd", 0.9912, 0.155, 0.9911], ["Nd", 0.5178, 0.8777, 0.0422], ["Nd", 0.5281, 0.1314, 0.2553], ["O", 0.4051, 0.9791, 0.4897], ["O", 0.5079, 0.4022, 0.4519], ["O", 0.6344, 0.0291, 0.1035], ["O", 0.8925, 0.8434, 0.8969], ["O", 0.1399, 0.996, 0.3608], ["O", 0.4012, 0.8856, 0.7407], ["O", 0.6477, 0.9717, 0.3509], ["O", 0.927, 0.4398, 0.4742], ["O", 0.6323, 0.2071, 0.4389], ["O", 0.714, 0.4055, 0.6081], ["Nd", 0.305, 0.8251, 0.5729], ["Nd", 0.7338, 0.3767, 0.3888], ["O", 0.6404, 0.3861, 0.2175], ["O", 0.6421, 0.3265, 0.9262], ["Nd", 0.4938, 0.0386, 0.6584], ["O", 0.0131, 0.8, 0.2687], ["O", 0.2025, 0.983, 0.6407], ["O", 0.377, 0.6529, 0.6541], ["O", 0.4479, 0.4076, 0.7555], ["Nd", 0.5275, 0.7414, 0.7534], ["O", 0.413, 0.1147, 0.8306], ["O", 0.4235, 0.9569, 0.2127], ["O", 0.0711, 0.2289, 0.1555], ["O", 0.1539, 0.3811, 0.7088], ["O", 0.9483, 0.0058, 0.1236], ["O", 0.3697, 0.2169, 0.5959], ["O", 0.1293, 0.8473, 0.8996], ["O", 0.1548, 0.6159, 0.8167], ["O", 0.871, 0.4475, 0.227], ["O", 0.1387, 0.261, 0.4366], ["O", 0.0735, 0.5631, 0.3125], ["Nd", 0.256, 0.9927, 0.846], ["Nd", 0.7672, 0.3848, 0.074], ["O", 0.1316, 0.7304, 0.5907], ["O", 0.5352, 0.7727, 0.5337], ["O", 0.3188, 0.3877, 0.9599], ["Nd", 0.0363, 0.4618, 0.8571], ["O", 0.6935, 0.5841, 0.3837], ["Nd", 0.9006, 0.6342, 0.297], ["Nd", 0.2796, 0.2645, 0.1076], ["Nd", 0.2519, 0.6134, 0.2819], ["Nd", 0.5495, 0.3096, 0.6163], ["O", 0.248, 0.4095, 0.2385], ["O", 0.8989, 0.8772, 0.6406], ["O", 0.6418, 0.8558, 0.8831], ["O", 0.3484, 0.1855, 0.2961], ["Nd", 0.2692, 0.7115, 0.9458], ["O", 0.9219, 0.3345, 0.9516], ["O", 0.6122, 0.7907, 0.1861], ["Nd", 0.7338, 0.8011, 0.5401], ["Nd", 0.7633, 0.9212, 0.2086], ["O", 0.8421, 0.7298, 0.1121]]}, "structure_after_r2scan": {"lattice_angstrom": [[12.16, 0.034, -0.141], [0.034, 12.181, 0.084], [-0.141, 0.084, 11.011]], "sites_fractional": [["O", 0.4675, 0.2166, 0.1073], ["O", 0.9079, 0.6906, 0.5371], ["Nd", 0.798, 0.2635, 0.7928], ["Nd", 0.764, 0.6988, 0.9382], ["Nd", 0.7785, 0.063, 0.4945], ["O", 0.3148, 0.8969, 0.0018], ["Nd", 0.574, 0.1628, 0.956], ["O", 0.192, 0.7233, 0.105], ["Nd", 0.0654, 0.3901, 0.2796], ["Nd", 0.0093, 0.1088, 0.2877], ["Nd", 0.4849, 0.8183, 0.3521], ["Nd", 0.1754, 0.5749, 0.5988], ["O", 0.4557, 0.6788, 0.9322], ["O", 0.2896, 0.7889, 0.3636], ["Nd", 0.998, 0.7614, 0.7446], ["Nd", 0.6122, 0.5867, 0.2349], ["Nd", 0.0111, 0.8145, 0.0681], ["O", 0.4477, 0.6179, 0.3182], ["O", 0.9202, 0.3978, 0.7166], ["O", 0.6667, 0.5559, 0.0253], ["O", 0.8829, 0.1529, 0.6529], ["Nd", 0.9823, 0.2914, 0.5612], ["Nd", 0.7796, 0.9714, 0.798], ["O", 0.308, 0.5092, 0.4784], ["O", 0.8269, 0.1103, 0.9293], ["Nd", 0.0114, 0.8601, 0.452], ["O", 0.8967, 0.6008, 0.8278], ["O", 0.6391, 0.9185, 0.6599], ["Nd", 0.2534, 0.1139, 0.4723], ["O", 0.19, 0.1892, 0.9051], ["O", 0.8692, 0.2061, 0.3932], ["Nd", 0.2333, 0.903, 0.203], ["Nd", 0.5044, 0.4832, 0.917], ["Nd", 0.4712, 0.571, 0.5485], ["Nd", 0.3709, 0.3581, 0.3845], ["O", 0.8785, 0.9755, 0.3396], ["Nd", 0.2995, 0.3057, 0.7671], ["O", 0.6829, 0.6588, 0.705], ["O", 0.6451, 0.1421, 0.7414], ["Nd", 0.8186, 0.5366, 0.6291], ["Nd", 0.0128, 0.1531, 0.9785], ["Nd", 0.4993, 0.8707, 0.0366], ["Nd", 0.5043, 0.0993, 0.2781], ["O", 0.4107, 0.9912, 0.4672], ["O", 0.5389, 0.4097, 0.4534], ["O", 0.6142, 0.0234, 0.1084], ["O", 0.8916, 0.8395, 0.8945], ["O", 0.1364, 0.9908, 0.3698], ["O", 0.4028, 0.9039, 0.7573], ["O", 0.6589, 0.9164, 0.3842], ["O", 0.8991, 0.4365, 0.4499], ["O", 0.6187, 0.1737, 0.4529], ["O", 0.7175, 0.3736, 0.6184], ["Nd", 0.2981, 0.8418, 0.5746], ["Nd", 0.7279, 0.3408, 0.4055], ["O", 0.6782, 0.4029, 0.2226], ["O", 0.6467, 0.3351, 0.9163], ["Nd", 0.4974, 0.0381, 0.6504], ["O", 0.026, 0.7702, 0.2797], ["O", 0.2234, 0.0109, 0.6416], ["O", 0.339, 0.6704, 0.6752], ["O", 0.4637, 0.4386, 0.7224], ["Nd", 0.5304, 0.7653, 0.7569], ["O", 0.4208, 0.1446, 0.8186], ["O", 0.4151, 0.9454, 0.2126], ["O", 0.0808, 0.2366, 0.1473], ["O", 0.1437, 0.3975, 0.6953], ["O", 0.0517, 0.9951, 0.109], ["O", 0.3677, 0.2498, 0.567], ["O", 0.1281, 0.8557, 0.8613], ["O", 0.1265, 0.6202, 0.8066], ["O", 0.9317, 0.4877, 0.1718], ["O", 0.1086, 0.2399, 0.4182], ["O", 0.0983, 0.5542, 0.3843], ["Nd", 0.2556, 0.0098, 0.8441], ["Nd", 0.7845, 0.4122, 0.0633], ["O", 0.1281, 0.7668, 0.5854], ["O", 0.5137, 0.7561, 0.5446], ["O", 0.3426, 0.3932, 0.9468], ["Nd", 0.0313, 0.4621, 0.8583], ["O", 0.7206, 0.6275, 0.3977], ["Nd", 0.9139, 0.6183, 0.3256], ["Nd", 0.2844, 0.2678, 0.0944], ["Nd", 0.2491, 0.6177, 0.281], ["Nd", 0.5536, 0.2944, 0.6331], ["O", 0.2482, 0.4205, 0.221], ["O", 0.8683, 0.9043, 0.6127], ["O", 0.6502, 0.8519, 0.9052], ["O", 0.334, 0.188, 0.2959], ["Nd", 0.2622, 0.7224, 0.9068], ["O", 0.9243, 0.3223, 0.9522], ["O", 0.5947, 0.7761, 0.1838], ["Nd", 0.7237, 0.7843, 0.5369], ["Nd", 0.7434, 0.9027, 0.2018], ["O", 0.8374, 0.7454, 0.1304]]}, "run_times": ["r²SCAN and HSE06 on the channel's crystal in our DFT code (8 atoms): 8 s on 16 vCPUs (Intel Xeon).", "melt, quench and vibrations of the glass with PET-MAD, 6 runs (95 atoms): 1,860 to 2,078 s each on 4 vCPUs (AMD EPYC).", "r²SCAN relaxation of the glass in our DFT code, 6 runs (95 atoms): 143 to 691 s each on 16 vCPUs (AMD EPYC, Intel Xeon).", "levels of the glass in our DFT code, once with HSE06 and twice with dielectric-dependent PBE0, 6 runs (95 atoms): 255 to 420 s each on 16 vCPUs (AMD EPYC, Intel Xeon).", "melt and quench of the insulator on the channel with PET-MAD, 10 runs (265 atoms): 585 to 1,486 s each on 16 vCPUs (AMD EPYC).", "r²SCAN relaxation of the stack in our DFT code, 10 runs (361 atoms): 249 to 399 s each on 16 vCPUs (AMD EPYC, Intel Xeon)."]}